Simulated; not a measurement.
{"formula": "InAs", "space_group": "F-43m", "property": "lattice thermal conductivity", "of": {"temperature_K": 300}, "method": {"name": "the phonons' Boltzmann equation with three-phonon, four-phonon and isotope scattering, and wave-like tunnelling between branches, on forces from r²SCAN+rVV10", "program": "The DFT code, phono3py 4.13 and FourPhonon 1.3, with our own scripts for the force constants", "known_error": "In our test of r²SCAN near 300 K on 44 crystals that are bonded in three dimensions, it lay typically 13% above single crystals' measured values and 50% above polycrystals', and one in ten was off by a factor of 2."}, "notes": ["The conductivity is a mean over directions, for the perfect lattice as it is at 0 K, whether or not that survives to this temperature.", "The force constants were fitted to the forces in 76 randomly displaced supercells, without the long-range forces of Born charges, for which the crystal's gap in r²SCAN+rVV10 is too narrow.", "The strongest bonds set the cubic forces' share, which says little of a loosely held atom.", "The carriers' medians are weighted by the heat that each mode carries, and that of the free path needn't be the product of the other two. These medians follow whichever modes still carry the heat, so more scattering can raise them.", "Branches are counted from the lowest at each wavevector.", "The phonons' mesh has 9,261 wavevectors, and a listed mode's share of the heat is that of all its equivalent wavevectors together. The modes nearest Γ also stand for the longer waves that the mesh misses, so their shares, and those of the lowest frequencies, depend on the mesh. The four-phonon rates are sampled at random, so the lifetime and share of a mode that is scattered mostly that way can be far off.", "Tunnelling between branches is in the conductivity, and is left out of the shares of the heat and of the medians. Tunnelling isn't calculated again for any figure in grains, with one isotope or without four-phonon scattering.", "The grains' walls are taken to scatter every phonon.", "Wavevectors q are in the reciprocal axes of the conventional cell."], "caution": "The crystal's structure or ground state is in some doubt; see the notes after the results.", "structure": {"cell": {"a": 6.083}, "sites": [["In", "4a", 0, 0, 0], ["As", "4c", 0.25, 0.25, 0.25]], "relaxed_in": "r²SCAN+rVV10", "starting_structure": "a measured one from the Crystallography Open Database"}, "values": {"conductivity_W_per_m_K": 27, "isotopically_pure_conductivity_W_per_m_K": 27, "conductivity_in_100_nm_grains_W_per_m_K": 8.2, "lattice_thermal_diffusivity_mm2_per_s": 19, "isochoric_heat_capacity_MJ_per_m3_K": 1.4, "heat_carriers": {"median_free_path_nm": 400, "median_speed_km_per_s": 2.2, "median_lifetime_ps": 170, "percent_of_heat_capacity_that_carries_half_the_heat": 1.0}, "frequency_below_which_heat_is_carried_cm-1": {"50%": 36, "90%": 71}, "percent_of_heat_by_frequency_cm-1": {"0 to 20": 13, "20 to 40": 43, "40 to 60": 28, "60 to 80": 8, "80 to 100": 3, "100 to 120": 2, "over 120": 4}, "percent_of_heat_by_branch": {"1": 26, "2": 33, "3": 40, "4": 1, "5": 0, "6": 0}, "modes_that_carry_the_most_heat": [{"branch": 3, "at": "q = (1/21, 1/21, 1/21)", "equivalent_wavevectors": 8, "frequency_cm-1": 20, "speed_km_per_s": 4.4, "lifetime_ps": 810, "percent_of_heat": 6.8}, {"branch": 3, "at": "q = (1/7, 1/21, 1/21)", "equivalent_wavevectors": 24, "frequency_cm-1": 36, "speed_km_per_s": 4.1, "lifetime_ps": 320, "percent_of_heat": 4.8}, {"branch": 3, "at": "q = (2/21, 2/21, 0)", "equivalent_wavevectors": 12, "frequency_cm-1": 31, "speed_km_per_s": 4.1, "lifetime_ps": 510, "percent_of_heat": 4.2}, {"branch": 3, "at": "q = (2/21, 0, 0)", "equivalent_wavevectors": 6, "frequency_cm-1": 20, "speed_km_per_s": 3.9, "lifetime_ps": 740, "percent_of_heat": 3.3}, {"branch": 1, "at": "q = (1/21, 1/21, 1/21)", "equivalent_wavevectors": 8, "frequency_cm-1": 9, "speed_km_per_s": 1.9, "lifetime_ps": 1500, "percent_of_heat": 2.4}, {"branch": 2, "at": "q = (1/21, 1/21, 1/21)", "equivalent_wavevectors": 8, "frequency_cm-1": 9, "speed_km_per_s": 1.9, "lifetime_ps": 1500, "percent_of_heat": 2.4}, {"branch": 3, "at": "q = (4/21, 2/21, 0)", "equivalent_wavevectors": 24, "frequency_cm-1": 47, "speed_km_per_s": 3.8, "lifetime_ps": 150, "percent_of_heat": 1.8}, {"branch": 3, "at": "q = (1/7, 1/7, 1/21)", "equivalent_wavevectors": 24, "frequency_cm-1": 48, "speed_km_per_s": 4.0, "lifetime_ps": 130, "percent_of_heat": 1.7}], "heat_capacity_weighted_anharmonic_linewidth_percent_of_frequency": 0.97, "cubic_forces_at_classical_thermal_displacements_percent_of_harmonic": 19, "four_phonon_percent_of_heat_carrying_phonons_scattering": 24, "tunnelling_percent_of_conductivity": 1}, "measured": ["The measured thermal conductivity of the lattice is 30 W/(m K), at 300 K (quoted by Toher et al., arXiv:1407.7789, 2014).", "Defects scatter too, so a real sample's value tends to lie below a perfect crystal's.", "Measured: thermal conductivity 27 W/(m K) (zincblende, 298 K).", "Measured: thermal conductivity 26 W/(m K) (zincblende, 298 K).", "Measured: thermal conductivity 0.27 W/(cm K) (zincblende)."], "ground_state": {"method": "r²SCAN+rVV10", "program": "dft", "energy_above_hull_meV_per_atom": 0, "magnetic_order": "none"}, "notes_on_the_results": {"notes": ["The conductivity would be 38% higher without four-phonon scattering, and 2% lower in the relaxation-time approximation.", "Our own correction for the longest sound waves, which phono3py's mesh samples poorly, gives 9% of the conductivity.", "A separate calculation of its harmonic spectrum, by frozen waves, found no imaginary mode at its own wavevectors.", "The remaining notes are on the crystal's structure and ground state.", "In r²SCAN+rVV10, a gap as narrow as this crystal's is often half the real one, or less."]}, "run_times": {"this_property": ["Drawing of randomly displaced supercells: 1 s on 4 vCPUs (AMD EPYC).", "r²SCAN+rVV10 single point, 44 runs: from 11 s (22 atoms, 18 k-points) to 33 s (32 atoms, 9 k-points) on 16 vCPUs, summing to 14 min.", "r²SCAN+rVV10 single point, 36 runs: from 20 s (16 atoms, 12 k-points) to 66 s (18 atoms, 16 k-points) on 4 vCPUs (AMD EPYC), summing to 23 min.", "phono3py and FourPhonon, phonon Boltzmann transport with three-phonon scattering and randomly sampled four-phonon processes, after a fit of force constants to given forces (2 atoms, 9,261 three-phonon q-points): 85 s on 16 vCPUs (AMD EPYC).", "Together these used 5.6 vCPU-hours."]}}